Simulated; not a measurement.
{"formula": "Ce15B8N25", "space_group": "R-3c", "property": "relaxed structure and ground state", "method": {"name": "revPBE+D3", "program": "dft", "in_general": "The crystal is relaxed with density functional theory in a plane-wave PAW code, using revPBE+D3, with spin. That is revPBE, a GGA functional, with the D3(BJ) correction for dispersion forces. DFT starts from a learned potential's guess (PET-MAD or PET-OMat) where that lies near the starting structure, and from the starting structure too where the guess goes far. A few collinear magnetic orders are tried wherever a moment survives, and the relaxation keeps the starting symmetry unless such an order lowers it. All this is at 0 K, for perfectly ordered crystals, without zero-point energy, spin–orbit coupling or a Hubbard U."}, "notes": ["Ce's 4f electrons are in the valence. Functionals often place such levels poorly, and we haven't tested revPBE+D3 on them."], "structure": {"cell": {"a": 13.977, "c": 20.677}, "sites": [["Ce", "18e", 0.1491, 0, 0.25], ["Ce", "36f", 0.002, 0.2635, 0.8385], ["Ce", "36f", 0.0182, 0.1601, 0.0709], ["B", "12c", 0, 0, 0.1647], ["B", "36f", 0.0261, 0.4646, 0.6264], ["N", "6b", 0, 0, 0], ["N", "36f", -0.002, 0.2038, 0.9563], ["N", "36f", 0.0061, 0.4796, 0.4227], ["N", "36f", 0.0204, 0.1125, 0.8353], ["N", "36f", 0.0487, 0.4598, 0.8195]], "relaxed_in": "revPBE+D3", "starting_structure": "a measured one from the Crystallography Open Database", "before_relaxation": {"space_group": "R-3c", "cell": {"a": 14.5, "c": 21.155}, "sites": [["Ce", "18e", 0.1494, 0, 0.25], ["Ce", "36f", 0.0018, 0.2597, 0.8373], ["Ce", "36f", 0.0161, 0.158, 0.0719], ["B", "12c", 0, 0, 0.165], ["B", "36f", 0.029, 0.469, 0.626], ["N", "6b", 0, 0, 0], ["N", "36f", 0.003, 0.207, 0.957], ["N", "36f", 0.0077, 0.4833, 0.4203], ["N", "36f", 0.0147, 0.1063, 0.8333], ["N", "36f", 0.044, 0.453, 0.821]]}}, "values": {"volume_Å3_per_atom": 12.15, "density_g_per_cm3": 7.23, "formation_energy_eV_per_atom": -1.426, "band_gap_eV": 0.0, "magnetic_order": "ferromagnetic", "net_spin_moment_μB_per_formula_unit": 0.81, "largest_atomic_spin_moment_μB": 0.09}, "measured": ["The calculation began from the structure of COD 1511691 (Gaude et al., Journal of Solid State Chemistry, 1985, doi:10.1016/0022-4596(85)90311-1)."], "notes_on_the_results": {"notes": ["Relaxed Ce₁₅B₈N₂₅: space group R-3c, 96 atoms in the primitive cell, 12.15 Å³ per atom, 7.23 g/cm³", "Neighbours: Ce1 has 8 N at 2.38 to 2.73 Å, 4 B (2 at 2.72 and 2 at 2.73 Å) and 10 Ce at 3.56 to 3.71 Å. Ce2 has 8 N at 2.25 to 2.78 Å, 5 B (3 at 2.76 to 2.95 and 2 at 3.67 to 3.87 Å) and 9 Ce at 3.52 to 3.88 Å. Ce3 has 9 N at 2.27 to 2.93 Å, 5 B (3 at 2.85 to 2.91 and 2 at 3.71 to 3.83 Å) and 9 Ce at 3.52 to 3.88 Å. B1 has 3 N at 1.45 Å. B2 has 3 N (1 at 1.46, 1 at 1.47 and 1 at 1.48 Å) and 4 Ce at 2.72 to 2.85 Å. N1 has 6 Ce at 2.58 Å. N2, N3, N4 and N5 have 1 B at 1.45 to 1.48 Å and 5 Ce at 2.25 to 2.93 Å.", "Formation energy: −1.426 eV per atom, from fcc Ce (space group Fm-3m), α-rhombohedral B (space group R-3m) and N₂ molecules.", "Magnetism: undecided, since no order with opposed spins was tried. The results here are for parallel spins, which make it ferromagnetic, with a net moment of 0.81 μB per formula unit (μ₀M = 0.016 T). The pairs that N bridges at over 140° are Ce–N–Ce at 5.10 to 5.38 Å (153 to 180°). The moments within atomic spheres, whose radii are about 0.4 of each atom's shortest bond and so grow with it, are Ce1 0.09, Ce3 0.07 μB. DFT often gives a metal weak moments that the real one lacks, so these may not be real.", "This is the lowest state found from two collinear starts. On the structure relaxed from parallel spins, rougher runs with fewer k-points give the states these energies in meV per magnetic atom: parallel, 0; no moments, +0.4. With the full k-points, and relaxed only where that promised a gain, the best other state lies 0.4 meV per magnetic atom higher. The atoms that count as magnetic here are 3/5 of the Ce.", "Band gap (revPBE+D3): none, or under 0.05 eV, as the valence and conduction bands touch or nearly do. The density of states at the Fermi level, averaged over about 0.1 eV, is 0.78 per eV per atom. Its spin polarisation is 22%, in favour of the majority spin. It is on the verge of being a half-metal, and isn't counted as one: the minority spin has a gap of 0.06 eV, with the Fermi level within 0.05 eV of its lower edge."]}, "run_times": {"this_calculation": ["The learned potential PET-MAD, first guess at the structure, which DFT may not use (96 atoms): 20 s on 4 vCPUs (AMD EPYC).", "revPBE+D3 single point, 5 runs (96 atoms): from 33 s (32 k-points, light settings) to 10 min (108 k-points, spin-polarised) on 16 vCPUs, summing to 22 min.", "revPBE+D3 relaxation, 2 runs (96 atoms, 50 k-points, spin-polarised, 8 steps): 26 to 43 min each on 16 vCPUs.", "revPBE+D3 single point with band energies, 2 runs (96 atoms, 108 k-points, spin-polarised): 26 min (bands at 20 k-points) and 33 min (bands at 43 k-points) on 16 vCPUs (Intel Xeon).", "s-dftd3, D3 dispersion energies at several volumes (96 atoms): 1 s on 4 vCPUs (Intel Xeon).", "Together these used 40 vCPU-hours."]}}